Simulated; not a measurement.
{"formula": "C7H6AgN5", "space_group": "P2_1/c", "property": "one free layer's structure and bands, and the energy to peel it off the crystal", "method": {"name": "r²SCAN+rVV10, with HSE06 for the gap that is marked so", "program": "dft", "known_error": "In our tests its exfoliation energies lay within the wide scatter of measurements for three crystals and 35% under the one measurement for a fourth, the gaps of 11 monolayers were on average a fifth narrower than tunnelling spectra give on a substrate (which itself narrows them), and the ionisation energies of three dichalcogenides were within 0.15 eV of the usual values on a substrate, so that with the narrow gaps their affinities came out 0.4 to 0.6 eV too large, while wide-gap BN's ionisation energy was 1.5 eV too small. Those tests were all without HSE06."}, "notes": ["The layers touch through hydrogen atoms and may be held by hydrogen bonds, which hold none of the crystals in our tests.", "X lies along the layer's a, and Y along its b.", "The layer's values leave out spin–orbit coupling.", "The shortest contact between the crystal's layers is N–H.", "The layer was relaxed with about 14 Å of vacuum between its images, keeping its symmetry, and wasn't tested for distortions or unstable vibrations. Its cell is converged to about 0.3% by its stress, with any steps made between relaxations in fixed cells.", "The space group and the ground state are the bulk crystal's, as are the sizes of the errors in the later notes, though their warnings about the method hold for the layer too.", "The remaining notes are on the crystal's structure and ground state.", "The gap in r²SCAN+rVV10 is typically 20 to 30% too narrow, by our tests."], "caution": "Some of these results are doubtful; see the notes after them.", "values": {"exfoliation_energy_meV_per_Å2": null, "exfoliation_energy_without_relaxing_the_layer_meV_per_Å2": 58.1, "layer_band_gap_eV": null, "layer_spacing_in_the_crystal_Å": 9.18, "shortest_contact_between_layers_Å": 2.04}, "structure": {"free_layer": {"layer_group_in_its_standard_setting": "p2_1/b11", "cell": {"a": 6.476, "b": 12.515, "gamma": 90.0}, "columns": ["element", "x", "y", "height_Å"], "atoms": [["Ag", 0.6894, 0.1544, -1.926], ["Ag", 0.8106, 0.6544, -1.926], ["Ag", 0.1894, 0.3456, 1.926], ["Ag", 0.3106, 0.8456, 1.926], ["C", 0.152, 0.1188, -2.818], ["C", 0.348, 0.6188, -2.818], ["C", 0.1515, 0.0196, -2.157], ["C", 0.3485, 0.5196, -2.157], ["C", 0.2316, 0.2076, -2.126], ["C", 0.2684, 0.7076, -2.126], ["C", 0.7043, 0.901, -1.343], ["C", 0.7957, 0.401, -1.343], ["C", 0.2063, 0.0122, -0.827], ["C", 0.2937, 0.5122, -0.827], ["C", 0.2131, 0.699, -0.793], ["C", 0.2869, 0.199, -0.793], ["C", 0.2325, 0.6023, -0.096], ["C", 0.2675, 0.1023, -0.096], ["C", 0.7325, 0.8977, 0.096], ["C", 0.7675, 0.3977, 0.096], ["C", 0.7131, 0.801, 0.793], ["C", 0.7869, 0.301, 0.793], ["C", 0.7063, 0.4878, 0.827], ["C", 0.7937, 0.9878, 0.827], ["C", 0.2043, 0.599, 1.343], ["C", 0.2957, 0.099, 1.343], ["C", 0.7317, 0.2924, 2.126], ["C", 0.7684, 0.7924, 2.126], ["C", 0.6515, 0.4804, 2.157], ["C", 0.8485, 0.9804, 2.157], ["C", 0.652, 0.3812, 2.818], ["C", 0.848, 0.8812, 2.818], ["N", 0.0793, 0.1288, -4.095], ["N", 0.4207, 0.6288, -4.095], ["N", 0.6896, 0.8506, -3.409], ["N", 0.8104, 0.3506, -3.409], ["N", 0.6591, 0.9528, -3.383], ["N", 0.8409, 0.4528, -3.383], ["N", 0.7203, 0.8156, -2.148], ["N", 0.7797, 0.3156, -2.148], ["N", 0.6673, 0.987, -2.104], ["N", 0.8327, 0.487, -2.104], ["N", 0.1673, 0.513, 2.104], ["N", 0.3327, 0.013, 2.104], ["N", 0.2203, 0.6844, 2.148], ["N", 0.2797, 0.1844, 2.148], ["N", 0.1591, 0.5472, 3.383], ["N", 0.3409, 0.0472, 3.383], ["N", 0.1896, 0.6494, 3.409], ["N", 0.3104, 0.1494, 3.409], ["N", 0.5793, 0.3712, 4.095], ["N", 0.9207, 0.8712, 4.095], ["H", 0.511, 0.5691, -4.436], ["H", 0.989, 0.0691, -4.436], ["H", 0.0314, 0.2024, -4.373], ["H", 0.4686, 0.7024, -4.373], ["H", 0.0974, 0.9496, -2.692], ["H", 0.4026, 0.4496, -2.692], ["H", 0.2413, 0.2841, -2.632], ["H", 0.2587, 0.7841, -2.632], ["H", 0.1946, 0.9359, -0.322], ["H", 0.3054, 0.4359, -0.322], ["H", 0.1556, 0.7689, -0.268], ["H", 0.3444, 0.2689, -0.268], ["H", 0.6556, 0.7311, 0.268], ["H", 0.8444, 0.2311, 0.268], ["H", 0.6946, 0.5641, 0.322], ["H", 0.8054, 0.0641, 0.322], ["H", 0.7413, 0.2159, 2.632], ["H", 0.7587, 0.7159, 2.632], ["H", 0.5974, 0.5504, 2.692], ["H", 0.9026, 0.0504, 2.692], ["H", 0.5314, 0.2976, 4.373], ["H", 0.9686, 0.7976, 4.373], ["H", 0.011, 0.9309, 4.436], ["H", 0.489, 0.4309, 4.436]], "relaxed_in": "r²SCAN+rVV10"}, "bulk_crystal": {"cell": {"a": 9.587, "b": 6.454, "c": 12.565, "beta": 106.68}, "sites": [["Ag", "4e", 0.0883, 0.1836, 0.285], ["C", "4e", 0.1314, 0.226, 0.5461], ["C", "4e", 0.2878, 0.1977, 0.5839], ["C", "4e", 0.3547, 0.1197, 0.6903], ["C", "4e", 0.3759, 0.248, 0.0167], ["C", "4e", 0.4081, 0.6567, 0.8378], ["C", "4e", 0.4744, 0.7303, 0.9454], ["C", "4e", 0.4959, 0.6009, 0.7705], ["N", "4e", 0.0464, 0.2365, 0.1119], ["N", "4e", 0.0479, 0.2246, 0.4405], ["N", "4e", 0.09, 0.7143, 0.4551], ["N", "4e", 0.0892, 0.737, 0.5571], ["N", "4e", 0.2575, 0.6372, 0.7987], ["H", "4e", 0.2055, 0.7153, 0.8466], ["H", "4e", 0.2158, 0.6678, 0.7158], ["H", "4e", 0.2876, 0.0701, 0.7422], ["H", "4e", 0.3268, 0.1838, 0.9346], ["H", "4e", 0.4071, 0.7279, 0.4983], ["H", "4e", 0.4454, 0.5417, 0.6877]], "relaxed_in": "r²SCAN+rVV10", "starting_structure": "a measured one from the Crystallography Open Database"}}, "ground_state": {"method": "r²SCAN+rVV10", "program": "dft", "energy_above_hull_meV_per_atom": 246, "magnetic_order": "none"}, "notes_on_the_results": {"notes": ["As the free layer relaxes it breaks or forms bonds (Ag–N goes from 2.61 to 4.52 Å), so it's no longer the crystal's layer. So the relaxed layer's figures are unreliable, and none is given as a value. Its structure is given as its runs left it.", "The layer changes its shape when it's freed, with atoms moving by up to 2.6 Å.", "In the search for a better stacking of the layers, at least one stacking formed or broke a bond as its atoms relaxed, and is counted as it was before that.", "The layer's gap comes out indirect, with its valence top at Γ and its conduction bottom at a point 0.9 of the way from Γ to X, but by under 0.1 eV, too little for the method to settle.", "In HSE06, by the DFT code, at the same positions and without spin–orbit coupling, the layer's gap is 3.85 eV, direct or nearly so. The crystal's gap in HSE06 is 3.86 eV."]}, "run_times": {"this_property": ["r²SCAN+rVV10 single point, 12 runs (76 atoms): from 13 s (24 k-points) to 29 s (8 k-points, cell with vacuum) on 16 vCPUs (AMD EPYC), summing to 3.5 min.", "r²SCAN+rVV10 relaxation in a fixed cell, 7 runs (76 atoms): from 45 s (24 k-points, 11 steps) to 2.6 min (8 k-points, cell with vacuum, 28 steps) on 16 vCPUs (AMD EPYC), summing to 10 min.", "r²SCAN+rVV10 single point with band energies, 3 runs (76 atoms, 8 k-points, cell with vacuum): from 49 s (bands at 27 k-points) to 76 s (bands at 36 k-points) on 16 vCPUs (AMD EPYC), summing to 3.3 min.", "HSE06 single point with band energies, 2 runs (76 atoms, bands at 2 k-points): 34 s (8 k-points) and 66 s (4 k-points, cell with vacuum) on 32 vCPUs (AMD EPYC).", "Together these used 5.5 vCPU-hours."]}}